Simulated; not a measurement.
{"formula": "K3Ta2S11", "space_group": "C2/c", "property": "band gap", "method": {"name": "HSE06, without phonons or spin–orbit coupling, but for the values that name the coupling", "program": "dft", "known_error": "In our tests on 150 semiconductors to which it gave 1 to 4 eV, HSE06 missed the measured gap by 0.3 eV on average, and was up to about 1 eV too narrow in ionic ones."}, "notes": ["HSE06's band edges were sought on its k-mesh, at points where the ground state's bands lie at or near their edges, and where its own levels pointed to a narrower gap. So a place that symmetry doesn't fix is usually taken from those bands, and is only rough.", "The change that spin–orbit coupling makes to the gap is from HSE06 made self-consistent with it.", "Coordinates of k are in the reciprocal axes of the conventional cell."], "values": {"band_gap_eV": 2.6, "gap_type": "indirect, but nearly direct", "valence_top_at": "zone-boundary point k = (1, 0, 0)", "conduction_bottom_at": "zone-boundary point k = (0.5, 0.5, 0)", "least_direct_gap_eV": 2.63, "least_direct_gap_at": "near k = (0, 0.33, 0)", "band_gap_with_spin_orbit_eV": 2.59, "least_direct_gap_with_spin_orbit_eV": 2.62}, "measured": ["Measured on K3Ta2S11 (P21/c): band gap 2.21 eV (powder, diffuse reflectance)."], "structure": {"cell": {"a": 35.525, "b": 7.815, "c": 12.102, "beta": 100.4}, "sites": [["K", "8f", 0.0326, 0.1757, 0.094], ["K", "8f", 0.1174, 0.2751, 0.8296], ["K", "8f", 0.2092, 0.3466, 0.2569], ["Ta", "8f", 0.0824, 0.2021, 0.4272], ["Ta", "8f", 0.1775, 0.2151, 0.5812], ["S", "8f", 0.038, 0.4413, 0.4282], ["S", "8f", 0.0452, 0.0155, 0.8519], ["S", "8f", 0.0498, 0.3039, 0.5785], ["S", "8f", 0.1054, 0.3282, 0.269], ["S", "8f", 0.1188, 0.044, 0.5969], ["S", "8f", 0.132, 0.4527, 0.5517], ["S", "8f", 0.1405, 0.1387, 0.3543], ["S", "8f", 0.1641, 0.0952, 0.0547], ["S", "8f", 0.1838, 0.4933, 0.497], ["S", "8f", 0.2031, 0.2386, 0.7625], ["S", "8f", 0.2343, 0.1361, 0.5017]], "relaxed_in": "r²SCAN+rVV10", "starting_structure": "a measured one from the Crystallography Open Database"}, "ground_state": {"method": "r²SCAN+rVV10", "program": "dft", "energy_above_hull_meV_per_atom": 1, "band_gap_eV": 1.9, "band_gap_with_spin_orbit_eV": 1.89, "magnetic_order": "none"}, "run_times": {"this_property": ["HSE06 single point with band energies, 2 runs (64 atoms, 6 k-points): 86 s (bands at 3 k-points) and 5.0 min (bands at 4 k-points) on 32 vCPUs (Intel Xeon).", "HSE06+SOC single point with band energies (64 atoms, 6 k-points, bands at 4 k-points): 43 min on 32 vCPUs (Intel Xeon).", "Together these used 26 vCPU-hours."]}}